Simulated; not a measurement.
{"material": "ZrGe on c-BN(001)", "family": "contacts to nitride semiconductors", "design": {"semiconductor": "c-BN", "face": "(001)", "contact": "ZrGe"}, "name": "ZrGe on c-BN(001)", "semiconductor": "c-BN", "semiconductor_face": "(001)", "contact": "ZrGe", "contact_structure": "FeB type", "contact_space_group": "Pnma", "spin": "none, so any magnetic order is left out", "terminating_element": null, "segregated_element": null, "method": "Periodic cells of alternating semiconductor and contact, each with two interfaces and its own orientation of the contact, which takes the strain. The learned potential PET-MAD chose each cell's endings and arrangement. Our DFT code then relaxed all but the semiconductor's middle in r²SCAN (PAW, 480 eV). A barrier joins r²SCAN's Fermi level to the bulk's HSE06 band edges through the electrostatic potential in that middle, with spin–orbit coupling in the valence edge. It and the interface energy are means of the cell's two interfaces. The interface energy is against the bulk semiconductor and the strained contact, whose strain energy is the learned potential's, at the chemical potentials given, which are in the middle of any range that is left free, and against the pure element for any added atoms. That with no reservoir has each cell at the potentials that favour it least, of those that the two crystals allow. A relaxation has settled once its forces are under 0.12 eV/Å and the next step promises under 0.03 eV, or once they are under 0.35 eV/Å and two steps have gained under 0.03 eV.", "check_against_measurements": {"summary": "This method failed its comparison with measurements on such contacts. Against published electron barriers of 13 contacts on GaN and AlN, it was 1.16 eV off (root mean square), though studies of n-type and p-type layers differ by more than that among themselves. Within one study, the difference between two contacts was 1.00 eV off, which is worse than the 0.42 eV of predicting none. AlGaN₂, BN, most compounds and interface energies are unchecked. That comparison came before the search was made to favour stoichiometric faces, and a rerun of most of its cases was still worse than predicting none. The calculated gaps of GaN and AlN are 3.15 and 5.61 eV, against a measured 3.43 (Liu et al., MRS Proceedings) and 6.02 (Physical Review B 82, 075208, 2010). So these values are this method's, and aren't known to be a real contact's.", "properties": {}}, "notes": ["with one cell, the barrier is that of the arrangement found, and another search could give a different one", "every interface is clean and at 0 K; the search lets the outer 3 to 4 Å of each crystal mix, which for a reactive metal can take up most or all of the contact, as that may be only 11 Å thick", "the search is short and can miss the lowest arrangement, and the barriers have no image lowering or band bending", "the k-mesh is shifted to leave out the zone's centre, so states at a band's very edge aren't sampled; a negative barrier means that the Fermi level lies in the band, and its size is rough", "VASP supplied the band edges' small steps from the k-mesh to the true extrema, and the spin–orbit shift", "in choosing the cells, any more or less N than a stoichiometric face has was priced at whichever end of the semiconductor's range of chemical potentials favours it least"], "caution": "Some of these results are doubtful; see the notes after them.", "electron_barrier_eV": 3.13, "hole_barrier_eV": 2.65, "hse06_band_gap_eV": 5.78, "interface_energy_J_per_m2": 2.34, "interface_energy_with_no_reservoir_J_per_m2": 4.14, "values_are": "means over the cells", "cells_without_a_result": 0, "barrier_standard_error_eV": 0.27, "barrier_standard_error_is": "from the 0.27 eV by which such a contact's cells usually scatter", "chemical_potentials_against_the_elements_eV": {"B": -1.32, "N": -1.32, "Zr": -0.88, "Ge": -0.88}, "cells": [{"contact_face": "(100)", "contact_strains_percent": [-2.0, -5.6], "area_angstrom2": 39.2, "formula": "B54Ge16N58Zr20", "electron_barrier_eV": 3.13, "hole_barrier_eV": 2.65, "interface_energy_J_per_m2": 2.34, "k_mesh": [6, 4, 1], "largest_force_eV_per_angstrom": 0.328, "relaxation_settled": true, "thickest_mixed_layer_angstrom": 0.0, "contact_atoms": 36, "contact_atoms_over_3.6_angstrom_from_the_semiconductors": 23, "structure_from_the_learned_potential": {"lattice_angstrom": [[5.11, 0.0, 0.0], [0.0, 7.665, 0.0], [1.109, 0.244, 34.186]], "species": ["Ge", "Ge", "Ge", "Ge", "Zr", "Zr", "Zr", "Zr", "N", "N", "N", "N", "N", "B", "B", "B", "B", "B", "B", "N", "N", "N", "N", "N", "N", "B", "B", "B", "B", "B", "B", "N", "N", "N", "N", "N", "N", "B", "B", "B", "B", "B", "B", "N", "N", "N", "N", "N", "N", "B", "B", "B", "B", "B", "B", "N", "N", "N", "N", "N", "N", "B", "B", "B", "B", "B", "B", "N", "N", "N", "N", "N", "N", "B", "B", "B", "B", "B", "B", "N", "N", "N", "N", "N", "N", "B", "B", "B", "B", "B", "B", "N", "N", "N", "N", "N", "N", "B", "B", "B", "B", "B", "B", "N", "N", "N", "N", "N", "N", "B", "B", "B", "B", "B", "B", "N", "N", "N", "N", "N", "Zr", "Zr", "Zr", "Zr", "Ge", "Ge", "Ge", "Ge", "Zr", "Zr", "Zr", "Zr", "Ge", "Ge", "Ge", "Ge", "Zr", "Zr", "Zr", "Zr", "Ge", "Ge", "Ge", "Ge", "Zr", "Zr", "Zr", "Zr"], "cartesian_positions_angstrom": [[3.398, 5.176, -11.875], [3.392, 1.372, -11.72], [0.016, 7.059, -11.338], [0.009, 3.371, -11.232], [2.381, 7.009, -9.941], [2.389, 3.344, -9.846], [5.036, 1.304, -9.342], [4.697, 5.357, -9.161], [2.51, 5.142, -8.736], [3.842, 7.514, -8.192], [3.825, 2.678, -8.172], [1.228, 7.549, -8.163], [1.249, 2.648, -8.148], [2.551, 2.566, -7.297], [2.549, 7.629, -7.3], [5.1, 2.648, -7.268], [5.102, 7.592, -7.256], [2.868, 5.122, -7.252], [4.753, 5.114, -6.905], [2.556, 1.268, -6.382], [2.573, 3.839, -6.351], [5.101, 1.277, -6.361], [2.571, 6.385, -6.341], [0.013, 3.844, -6.261], [0.009, 6.385, -6.245], [1.279, 1.274, -5.458], [3.834, 1.272, -5.452], [1.307, 3.849, -5.414], [1.3, 6.376, -5.408], [3.804, 3.817, -5.379], [3.805, 6.406, -5.37], [1.283, 2.549, -4.536], [1.289, 0.006, -4.525], [3.829, 2.543, -4.522], [3.819, 0.011, -4.51], [1.287, 5.111, -4.508], [3.82, 5.109, -4.498], [2.551, 0.001, -3.601], [2.552, 2.555, -3.614], [2.553, 5.11, -3.595], [5.112, 0.004, -3.612], [5.115, 2.552, -3.609], [5.11, 5.109, -3.601], [2.555, 1.278, -2.71], [2.555, 3.832, -2.71], [2.555, 6.387, -2.71], [5.11, 1.278, -2.71], [5.11, 3.832, -2.71], [5.11, 6.387, -2.71], [3.832, 6.387, -1.807], [3.832, 1.278, -1.807], [3.832, 3.832, -1.807], [1.278, 6.387, -1.807], [1.278, 1.278, -1.807], [1.278, 3.832, -1.807], [3.832, 7.665, -0.903], [3.832, 2.555, -0.903], [3.832, 5.11, -0.903], [1.278, 7.665, -0.903], [1.278, 2.555, -0.903], [1.278, 5.11, -0.903], [0.0, 5.11, 0.0], [0.0, 0.0, 0.0], [0.0, 2.555, 0.0], [2.555, 5.11, 0.0], [2.555, 0.0, 0.0], [2.555, 2.555, 0.0], [0.0, 6.387, 0.903], [0.0, 1.278, 0.903], [0.0, 3.832, 0.903], [2.555, 6.387, 0.903], [2.555, 1.278, 0.903], [2.555, 3.832, 0.903], [1.278, 3.832, 1.807], [1.278, 6.387, 1.807], [1.278, 1.278, 1.807], [3.832, 3.832, 1.807], [3.832, 6.387, 1.807], [3.832, 1.278, 1.807], [1.278, 5.11, 2.71], [1.278, 7.665, 2.71], [1.278, 2.555, 2.71], [3.832, 5.11, 2.71], [3.832, 7.665, 2.71], [3.832, 2.555, 2.71], [2.556, 2.563, 3.596], [2.555, 5.106, 3.598], [2.556, 0.001, 3.598], [-0.0, 2.56, 3.594], [0.001, 5.114, 3.601], [0.001, -0.002, 3.594], [0.002, 1.274, 4.494], [2.554, 1.285, 4.496], [0.0, 3.835, 4.502], [2.555, 3.832, 4.51], [2.556, 6.382, 4.51], [5.11, 6.393, 4.522], [3.847, 1.294, 5.372], [1.265, 1.301, 5.372], [3.842, 3.834, 5.397], [1.271, 3.832, 5.402], [1.288, 6.38, 5.411], [3.823, 6.381, 5.415], [3.855, 2.551, 6.281], [1.265, 2.554, 6.303], [1.285, 0.008, 6.312], [3.816, 0.004, 6.324], [3.831, 5.093, 6.326], [1.287, 5.093, 6.327], [2.532, 0.354, 7.035], [2.556, 2.519, 7.123], [2.557, 5.034, 7.167], [0.043, 7.662, 7.279], [0.015, 5.1, 7.285], [0.011, 2.533, 7.296], [5.104, 6.391, 8.113], [2.519, 1.324, 8.135], [5.064, 1.228, 8.14], [0.017, 3.827, 8.189], [2.543, 5.461, 8.534], [3.297, 3.518, 9.195], [3.575, 7.38, 9.284], [0.887, 5.449, 9.886], [0.96, 1.592, 9.937], [3.691, 1.659, 11.287], [3.684, 5.4, 11.314], [1.953, 7.328, 11.728], [1.909, 3.555, 11.764], [4.668, 3.523, 13.008], [4.666, 7.363, 12.933], [2.123, 1.607, 13.81], [2.124, 5.446, 13.844], [4.541, 1.595, 14.954], [4.554, 5.457, 14.958], [1.057, 3.521, 15.536], [1.061, 7.365, 15.526], [3.485, 3.526, 16.622], [3.48, 7.357, 16.636], [0.923, 1.606, 17.548], [0.93, 5.45, 17.554], [3.607, 1.61, 18.639], [3.615, 5.44, 18.646], [2.002, 3.515, 19.215], [1.998, 7.373, 19.238], [4.692, 3.497, 20.333], [4.679, 7.382, 20.339], [2.112, 1.636, 21.255], [2.119, 5.426, 21.173]]}, "structure_relaxed_in_r2scan": {"lattice_angstrom": [[5.11, 0.0, 0.0], [0.0, 7.665, 0.0], [1.117, 0.186, 34.224]], "species": ["Ge", "Ge", "Ge", "Ge", "Zr", "Zr", "Zr", "Zr", "N", "N", "N", "N", "N", "B", "B", "B", "B", "B", "B", "N", "N", "N", "N", "N", "N", "B", "B", "B", "B", "B", "B", "N", "N", "N", "N", "N", "N", "B", "B", "B", "B", "B", "B", "N", "N", "N", "N", "N", "N", "B", "B", "B", "B", "B", "B", "N", "N", "N", "N", "N", "N", "B", "B", "B", "B", "B", "B", "N", "N", "N", "N", "N", "N", "B", "B", "B", "B", "B", "B", "N", "N", "N", "N", "N", "N", "B", "B", "B", "B", "B", "B", "N", "N", "N", "N", "N", "N", "B", "B", "B", "B", "B", "B", "N", "N", "N", "N", "N", "N", "B", "B", "B", "B", "B", "B", "N", "N", "N", "N", "N", "Zr", "Zr", "Zr", "Zr", "Ge", "Ge", "Ge", "Ge", "Zr", "Zr", "Zr", "Zr", "Ge", "Ge", "Ge", "Ge", "Zr", "Zr", "Zr", "Zr", "Ge", "Ge", "Ge", "Ge", "Zr", "Zr", "Zr", "Zr"], "cartesian_positions_angstrom": [[3.394, 5.2, -11.86], [3.384, 1.386, -11.706], [-0.02, 7.106, -11.336], [-0.027, 3.399, -11.226], [2.374, 6.995, -9.939], [2.399, 3.356, -9.844], [5.025, 1.323, -9.293], [4.67, 5.414, -9.118], [2.467, 5.152, -8.69], [3.834, 7.508, -8.185], [3.815, 2.683, -8.161], [1.221, 7.556, -8.172], [1.251, 2.651, -8.158], [2.544, 2.565, -7.295], [2.536, 7.629, -7.302], [5.096, 2.664, -7.264], [5.102, 7.579, -7.253], [2.8, 5.119, -7.243], [4.836, 5.115, -6.928], [2.557, 1.266, -6.381], [2.572, 3.841, -6.337], [5.11, 1.278, -6.37], [2.568, 6.382, -6.332], [0.013, 3.848, -6.256], [0.012, 6.382, -6.238], [1.284, 1.275, -5.468], [3.838, 1.274, -5.475], [1.304, 3.846, -5.412], [1.302, 6.378, -5.402], [3.811, 3.811, -5.381], [3.811, 6.41, -5.374], [1.287, 2.553, -4.53], [1.289, 0.004, -4.523], [3.834, 2.537, -4.52], [3.831, 0.018, -4.515], [1.292, 5.109, -4.502], [3.825, 5.109, -4.496], [2.558, 0.01, -3.613], [2.558, 2.545, -3.619], [2.556, 5.11, -3.597], [5.116, 0.005, -3.619], [5.117, 2.55, -3.62], [5.116, 5.11, -3.605], [2.555, 1.278, -2.71], [2.555, 3.832, -2.71], [2.555, 6.387, -2.71], [5.11, 1.278, -2.71], [5.11, 3.832, -2.71], [5.11, 6.387, -2.71], [3.832, 6.387, -1.807], [3.832, 1.278, -1.807], [3.832, 3.832, -1.807], [1.278, 6.387, -1.807], [1.278, 1.278, -1.807], [1.278, 3.832, -1.807], [3.832, 7.665, -0.903], [3.832, 2.555, -0.903], [3.832, 5.11, -0.903], [1.278, 7.665, -0.903], [1.278, 2.555, -0.903], [1.278, 5.11, -0.903], [0.0, 5.11, 0.0], [0.0, 0.0, 0.0], [0.0, 2.555, 0.0], [2.555, 5.11, 0.0], [2.555, 0.0, 0.0], [2.555, 2.555, 0.0], [0.0, 6.387, 0.903], [0.0, 1.278, 0.903], [0.0, 3.832, 0.903], [2.555, 6.387, 0.903], [2.555, 1.278, 0.903], [2.555, 3.832, 0.903], [1.278, 3.832, 1.807], [1.278, 6.387, 1.807], [1.278, 1.278, 1.807], [3.832, 3.832, 1.807], [3.832, 6.387, 1.807], [3.832, 1.278, 1.807], [1.278, 5.11, 2.71], [1.278, 7.665, 2.71], [1.278, 2.555, 2.71], [3.832, 5.11, 2.71], [3.832, 7.665, 2.71], [3.832, 2.555, 2.71], [2.555, 2.562, 3.607], [2.555, 5.102, 3.618], [2.554, -0.001, 3.616], [-0.0, 2.556, 3.602], [-0.001, 5.113, 3.622], [0.001, -0.006, 3.613], [-0.001, 1.271, 4.502], [2.557, 1.285, 4.51], [0.004, 3.83, 4.504], [2.551, 3.827, 4.517], [2.554, 6.382, 4.525], [5.111, 6.394, 4.544], [3.851, 1.296, 5.399], [1.259, 1.301, 5.392], [3.847, 3.83, 5.411], [1.262, 3.829, 5.422], [1.294, 6.379, 5.445], [3.817, 6.376, 5.447], [3.856, 2.55, 6.29], [1.26, 2.55, 6.307], [1.293, 0.016, 6.34], [3.814, 0.006, 6.348], [3.83, 5.086, 6.335], [1.284, 5.087, 6.341], [2.531, 0.371, 7.073], [2.555, 2.538, 7.119], [2.559, 4.995, 7.191], [0.048, 7.66, 7.312], [0.007, 5.094, 7.306], [0.01, 2.525, 7.317], [5.123, 6.375, 8.137], [2.506, 1.358, 8.179], [5.063, 1.224, 8.179], [0.025, 3.815, 8.208], [2.578, 5.435, 8.551], [3.306, 3.416, 9.175], [3.614, 7.359, 9.28], [0.956, 5.441, 9.913], [0.993, 1.518, 9.967], [3.666, 1.617, 11.325], [3.674, 5.373, 11.327], [1.977, 7.319, 11.744], [1.908, 3.503, 11.754], [4.693, 3.5, 13.045], [4.706, 7.332, 12.986], [2.141, 1.586, 13.795], [2.141, 5.42, 13.794], [4.563, 1.57, 14.974], [4.569, 5.429, 14.984], [1.139, 3.5, 15.548], [1.132, 7.335, 15.548], [3.563, 3.497, 16.692], [3.55, 7.328, 16.699], [0.978, 1.589, 17.545], [0.99, 5.419, 17.536], [3.664, 1.579, 18.682], [3.683, 5.408, 18.686], [2.028, 3.497, 19.254], [2.02, 7.34, 19.257], [4.714, 3.463, 20.422], [4.698, 7.339, 20.396], [2.138, 1.596, 21.264], [2.143, 5.415, 21.214]]}}], "notes_on_the_results": {"notes": ["in cell 1 the two interfaces together hold much more N than the semiconductor's formula gives, as the search could add and remove atoms; a real contact with less N to draw on could have another barrier", "the search could add or remove atoms at the chemical potentials given, as if from a reservoir, and the interface energy includes what that gained; had the two crystals been their only source, with pure elements left over, the same cells would give 4.14 J/m², or less if those elements reacted in turn"]}, "run_times": ["structure search with the learned potential PET-MAD, 2 runs (139 to 148 atoms): 913 to 1,055 s each on 16 vCPUs (AMD EPYC).", "r²SCAN relaxation in our DFT code (148 atoms): 784 s on 16 vCPUs (Intel Xeon).", "r²SCAN single point in our DFT code (148 atoms): 696 s on 16 vCPUs (Intel Xeon)."]}